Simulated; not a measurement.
{"formula": "RbAuUSe3", "space_group": "Cmcm", "property": "core-level shift in X-ray photoemission", "of": {"line": "Au 4f", "reference": "gold, in space group 225"}, "method": {"name": "r²SCAN without spin–orbit coupling, with a core electron lifted to the Fermi level on one atom in a supercell of 36 atoms, and the valence electrons relaxed (ΔSCF). Our own script subtracts the reference crystal's result", "program": "VASP 6.6.1", "known_error": "Our only tests on magnets were ten lines of Fe, Co, Ni, NiO, Co₃Sn₂S₂, CuBi₂O₄ and VN (to which r²SCAN gives moments), of which divalent Cu's lay 1.5 eV below the measured one, and the others from 0.7 below to 0.4 above, while in ionic oxides without moments most lines were about 1 eV too high."}, "notes": ["The f states of U are treated as ordinary bands, without spin–orbit coupling or a correction for their correlation. If they lie at the Fermi level, both the hole's screening and the energy, which is counted from there, are less sure than usual.", "A positive shift is a higher binding energy than the reference's. The initial-state part is from the level's depth in the ground state, and the screening part is positive where the hole is screened less well than in the reference. Satellites, vibrations and surfaces are left out.", "The level's depth is from the crystal's own cell, and the screening part from two runs of the supercell with the same settings, with the hole and without. There the hole's atom is a species of its own, and the others may have softer PAW files.", "The reference was calculated at its measured structure.", "The remaining notes are on the crystal's structure and ground state.", "A partly filled 5f shell has several states in r²SCAN, and a calculation can end in one that is up to 0.1 eV per atom above the lowest, with another gap and another ranking of the magnetic orders.", "The ground state's moments on uranium are the spins alone, without the orbital moments that spin–orbit coupling brings. The real moments on uranium, and their order, may be quite different, or they may vanish.", "r²SCAN puts the filled 5f levels of uranium too high and the empty ones too low, so the real gap may be much wider than r²SCAN's.", "The ground state leaves out spin–orbit coupling, which may narrow its gap.", "r²SCAN+rVV10 can choose the wrong magnetic order, or give one to a crystal that really has none."], "caution": "Some of these results are doubtful; see the notes after them.", "structure": {"cell": {"a": 4.171, "b": 15.013, "c": 10.738}, "sites": [["Rb", "4c", 0, 0.2517, 0.25], ["Au", "4c", 0, 0.5442, 0.25], ["U", "4a", 0, 0, 0], ["Se", "4c", 0, 0.9336, 0.25], ["Se", "8f", 0, 0.3707, 0.5438]], "relaxed_in": "r²SCAN+rVV10", "starting_structure": "a calculated one from the Materials Project"}, "values": {"binding_energy_from_the_fermi_level_eV": 83.96, "binding_energy_shift_eV": -0.04, "initial_state_part_eV": -0.15, "screening_part_eV": 0.11, "counted_from": "the Fermi level", "reference_counted_from": "the Fermi level"}, "ground_state": {"method": "r²SCAN+rVV10", "program": "our DFT code", "energy_above_hull_meV_per_atom": 0, "magnetic_order": "ferromagnetic", "kind_of_order_is_decided_in_this_method": false}, "notes_on_the_results": {"notes": ["The spins were started in the crystal's ferromagnetic order. The reference, gold, is calculated with no moments allowed, so any shift includes what the moments themselves do.", "Its ground state has a gap, but any that it has in VASP's r²SCAN is too narrow to be told from none on this mesh, so it is treated as a metal.", "The remaining notes are on the crystal's structure and ground state.", "The magnetic order is undecided, since the lowest states are too close to rank with confidence.", "The magnetic order is in doubt, since the runs that ranked the orders may have filled the orbitals differently."]}, "run_times": {"this_property": ["VASP, r²SCAN ground state with its core levels, 2 runs: 14 s (1 atom, 23×23×23 k-mesh) and 8.4 min (12 atoms, 120 k-points, spin-polarised) on 16 vCPUs (AMD EPYC).", "VASP, r²SCAN ΔSCF core-level binding energy from a ground state and a core-hole run, 2 runs: 2.1 min (27 atoms, 4×4×4 k-mesh) and 1.9 h (36 atoms, 36 k-points, spin-polarised) on 16 vCPUs (AMD EPYC).", "Together these used 34 vCPU-hours.", "Its runs, timed or not, include those on its reference."]}}